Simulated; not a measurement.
{"subject": "Segregation of C as an interstitial to the coherent interface of C54 TiSi2(001) with O-terminated α-quartz SiO2(0001)", "series": ["Guests as interstitials at the coherent interface of C54 TiSi2(001) with O-terminated α-quartz SiO2(0001), in which the guest changes", "C as an interstitial at the interfaces of TiSi2 (C54), in which the other material or the faces that meet changes"], "method": "Plane-wave PAW r²SCAN, at a cutoff of 540 eV, with no spin–orbit coupling, zero-point energy or entropy. The periodic cell has 108 sites and one guest for every 0.59 nm² of the interface, 8.2 Å from its images. Its size is fixed, and its second interface, whose atoms are held, is 12.8 Å away across the TiSi2. The learned potential PET-MAD proposed forms at the interface from 66 starts. r²SCAN relaxed 6 of those forms, mostly the likeliest to be lowest. The perfect crystal, in a cell of 96 sites, was searched likewise. Throughout, the perfect crystal included, the guest is an added atom. It may prefer another sort of site, which isn't compared here. A guest beside a vacancy wasn't tried, and a large one may lie lower there. Nor was it tried on the sites of the SiO2 or inside that, where it may lie lower. Relaxations ran to 0.015 eV/Å, looser than the program's default, on 6 k-points with a Gaussian smearing of 0.25 eV. Each energy is a single point on 41 k-points, at a smearing of 0.15 eV, with a search for lower electronic states, extrapolated to no smearing. In those the program solves a few k-points and interpolates to the rest, which isn't its default, and the search's trials take a coarser mesh. The other cells' meshes are about as dense. The other methods are such single points on r²SCAN's lowest structures, scaled to their own volume of TiSi2: PBEsol (510 eV, lengths × 0.996) and RPBE (510 eV, lengths × 1.0114). Neighbours are an element's atoms up to 1.25 times as far as its nearest. A Bader charge is left out where the program warned that the basins are ill-defined. A segregation energy is a form's energy less that of the guest's lowest form in the perfect crystal, so a negative one means that the interface binds it. Whether the guest would dissolve or precipitate isn't tested.", "known_errors": "In our tests on 6 cases at interfaces, twice the area moved the lowest segregation energy by 0.04 eV on average (8% of the mean size, and at most 0.11 eV), and the change in the work of separation by 0.07 eV on average (8% of the mean size, and at most 0.18 eV). Harder searches on other potentials found a form over 0.05 eV lower, in the bulk or at the interface, in none of 20 random cases, and on the faces in 4 of 20. None of those tests had a compound wire or SiO2. An added guest in a conducting compound has many forms. ", "lab_check": "Too few measurements could be compared to pass or fail our segregation energies at interfaces. Against the only one, a loosely measured enthalpy at Al's interface with Al₂O₃, r²SCAN bound the guest too weakly, by 57% of the measured size.", "clean_interface": {"method": "r²SCAN", "surface_cells_of_wire_and_partner": [1, 1], "angle_between_their_shortest_lattice_vectors_deg": 0.1, "wire_strain_percent": 0, "partner_principal_strains_percent": [-2.9, -3.4], "wire_thickness_A": 12.8, "partner_thickness_A": 11.4, "wire_atoms_in_a_full_layer": 9, "wire_atoms_added_at_the_interface": -6, "wires_outer_layers": [{"atoms": 3, "spacing_from_the_partners_first_layer_A": 0.36}, {"atoms": 9, "spacing_from_the_partners_first_layer_A": 2.23}], "pairs_across_the_interface": {"Si-O": {"shortest_A": 1.65, "within_2.12_A": {"pairs_per_nm2": 6.8, "mean_A": 1.7}}, "Si-Si": {"shortest_A": 2.88}, "Ti-O": {"shortest_A": 1.94, "within_2.71_A": {"pairs_per_nm2": 11.9, "mean_A": 2.22}}, "Ti-Si": {"shortest_A": 2.91, "within_3.25_A": {"pairs_per_nm2": 3.4, "mean_A": 3.07}}}, "work_of_separation_J_m2": 6.42, "parted_face": "The faces keep the interface's own arrangement or number of atoms, so they aren't both perfect.", "work_of_adhesion_against_a_perfect_face_J_m2": 6.09, "work_of_parting_one_layer_within_the_wire_J_m2": 3.26, "bonds_that_the_partners_bare_face_formed_A": {"O-O": [1.61, 1.61, 1.61]}, "found_by": "learned potentials' searches over translations and the number of the wire's formula units, with the lowest forms relaxed in r²SCAN. The orientation and termination were chosen, and the interface was kept sharp."}, "in_the_perfect_crystal": [{"form": "interstitial", "r²SCAN": {"nearest_site_of_the_clean_cell_A": 1.63, "guest_to_neighbours_A": {"Si": [1.92, 1.92, 2.01, 2.01], "Ti": [2.51, 2.51, 2.57, 2.58]}, "guest_Voronoi_volume_A3": 8.9, "largest_move_of_the_host_A": 0.31, "guest_Bader_charge_e": -2.71}}, {"form": "interstitial", "r²SCAN": {"nearest_site_of_the_clean_cell_A": 1.44, "guest_to_neighbours_A": {"Si": [1.78, 1.78], "Ti": [1.89, 2.27, 2.27]}, "guest_Voronoi_volume_A3": 9.2, "largest_move_of_the_host_A": 0.36, "guest_Bader_charge_e": -2.47, "above_the_lowest_eV": 0.48}}], "at_the_interface": [{"form": "interstitial, 0.5 Å from the plane", "such_places_per_nm2": 1.7, "r²SCAN": {"nearest_site_of_the_clean_cell_A": 1.38, "guest_to_neighbours_A": {"Si": [1.84, 1.85, 1.85], "Ti": [2.34, 2.62]}, "guest_Voronoi_volume_A3": 12.7, "largest_move_of_the_host_A": 0.47, "guest_Bader_charge_e": -2.69, "segregation_energy_eV": -1.94}}, {"form": "interstitial, 1.1 Å from the plane", "such_places_per_nm2": 1.7, "r²SCAN": {"nearest_site_of_the_clean_cell_A": 1.52, "guest_to_neighbours_A": {"Si": [1.75, 1.75], "Ti": [2.26, 2.29, 2.4]}, "guest_Voronoi_volume_A3": 11.9, "largest_move_of_the_host_A": 0.35, "guest_Bader_charge_e": -2.63, "segregation_energy_eV": -1.73}}, {"form": "interstitial, on the plane", "such_places_per_nm2": 1.7, "r²SCAN": {"nearest_site_of_the_clean_cell_A": 1.42, "guest_to_neighbours_A": {"Si": [1.76, 1.8], "Ti": [2.01, 2.25]}, "guest_Voronoi_volume_A3": 10.9, "largest_move_of_the_host_A": 0.54, "segregation_energy_eV": -1.6}}, {"form": "interstitial, 0.5 Å from the plane", "such_places_per_nm2": 1.7, "r²SCAN": {"nearest_site_of_the_clean_cell_A": 1.55, "guest_to_neighbours_A": {"Si": [1.81, 1.85], "Ti": [1.96, 2.31, 2.41]}, "guest_Voronoi_volume_A3": 11.8, "largest_move_of_the_host_A": 0.54, "guest_Bader_charge_e": -2.33, "segregation_energy_eV": -1.43}}, {"form": "interstitial, 0.6 Å from the plane", "such_places_per_nm2": 1.7, "r²SCAN": {"nearest_site_of_the_clean_cell_A": 1.22, "guest_to_neighbours_A": {"Si": [1.78, 1.81, 1.84], "Ti": [2.26, 2.38]}, "guest_Voronoi_volume_A3": 10.1, "largest_move_of_the_host_A": 0.59, "guest_Bader_charge_e": -2.76, "segregation_energy_eV": -1.35}}, {"form": "interstitial, 1.0 Å from the plane", "such_places_per_nm2": 1.7, "r²SCAN": {"nearest_site_of_the_clean_cell_A": 1.25, "guest_to_neighbours_A": {"Si": [1.8, 1.82], "Ti": [2.24, 2.25, 2.4, 2.4]}, "guest_Voronoi_volume_A3": 10.2, "largest_move_of_the_host_A": 0.66, "segregation_energy_eV": -1.31}}], "lowest_form": {"segregation_energy_eV": {"r²SCAN": -1.94, "PBEsol": -1.71, "RPBE": -1.77}, "agreement": "The methods agree on the sign. In r²SCAN, PBEsol and RPBE the interface binds the guest. They span 0.23 eV, or 12% of the largest."}, "cohesion": {"method": "The cell is parted between its two materials by 13 Å of vacuum, with a dipole correction, and relaxed. The change in the work of separation is the guest's energy on the faces less that in its lowest form at the interface (Rice and Wang's measure), so a positive one strengthens it and a negative one embrittles it. This is ideal brittle parting, with no plasticity, and it matters only as far as the guest gathers there. r²SCAN relaxed 4 of the potential's forms on the faces. The two materials stay joined at the cell's second interface.", "lab_check": "This sort missed its lab check, of the sign of a guest's effect on adhesion. With the guest in the lowest form that counted on either face, r²SCAN (in some cases r²SCAN+rVV10) had the right sign in 12 of 13 cases where it lowers a measured adhesion, and in 6 of 11 where it raises one (3 of 11 before we found values on oxides' faces unsound, and stopped counting them). With the guest kept on the wire's face those were 9 of 13 and 9 of 11. Most of the measurements are loose, and a bare face can be far more reactive than a real one.", "doubts": ["The bare oxygen-rich face is far more reactive than a real one, and the lowest way of pairing its oxygens wasn't searched for.", "Some of these results are doubtful; see the notes after them."], "with_the_guest_on_the_face_of_the_wire": {"form": "added, 0.8 Å beneath the outermost plane of the face of TiSi2, though open to the vacuum", "r²SCAN": {"guest_to_neighbours_A": {"Si": [1.86, 1.89], "Ti": [2.03, 2.3]}, "largest_move_of_the_host_A": 0.38, "guest_Bader_charge_e": -2.31, "change_in_work_function_eV": 0.24, "segregation_energy_eV": -2.14}, "change_in_work_of_separation_eV_per_guest": {"r²SCAN": -0.2, "PBEsol": -0.29, "RPBE": -0.37}, "at_this_coverage": {"r²SCAN": {"J_m2": -0.05, "percent_of_the_clean_work": -0.8}}, "agreement": "The methods agree on the sign. In r²SCAN, PBEsol and RPBE it lowers the work of this parting, which may not be the easiest. They span 0.17 eV, or 46% of the largest."}, "with_the_guest_on_the_face_of_the_other_material": "No value is given. That parting may be the easier one.", "notes_on_the_results": {"doubts": ["In r²SCAN, on the faces, the cell without the guest is magnetic, which may be an artefact.", "The clean TiSi2 parts more easily within itself, so this isn't where the joint would break, and its own atoms may also gain by staying on the other face.", "So its faces are metastable, and the value of a guest that disturbs them is unsure by up to about 1.6 eV."]}}, "structure": {"about": "The lowest form at the interface, relaxed in r²SCAN, in Å, from the guest outwards. The interface is normal to z.", "cell": [[7.115, 4.132, 0.0], [-7.158, 4.132, 0.0], [-1.769, 0.437, 24.259]], "atoms": "C 0.00 0.00 0.00; Si -1.03 -1.11 1.04; Si 0.26 -1.43 -1.15; Si 0.28 1.58 -0.92; Ti -2.13 0.19 -0.95; Ti 2.49 0.13 -0.79; O -2.24 -0.10 1.69; O -0.30 -1.81 2.33; O 2.89 -0.10 1.35; Si -0.91 -0.49 -3.11; Si -1.99 -2.57 -0.72; Si 1.41 0.86 -3.02; O -0.48 1.05 3.36; Si -2.01 0.98 2.94; Si 2.61 -2.60 -0.91; Ti -0.98 2.25 -3.01; Ti 1.51 -1.87 -3.13; Si 2.87 0.97 2.64; Ti 0.36 -3.98 -0.73; O 2.50 2.42 2.14; Si 3.66 -1.61 1.02; Si 0.39 -3.23 2.70; O -2.54 2.40 2.40; O 1.92 0.31 3.79; Si -0.94 -3.30 -3.01; Si 0.50 0.47 4.52; Si -3.35 0.85 -3.05; Ti -4.51 -0.08 1.12; Si -4.54 -1.25 -0.99; Ti -3.24 -1.89 -3.00; Si 3.85 -0.44 -2.97; O -2.88 0.37 4.14; Si 4.99 -1.10 -0.85; O -0.02 -0.94 5.09; Si -0.99 0.87 -5.17; Si 1.45 -0.45 -5.20; O 4.34 1.00 3.30; Ti -0.95 -1.89 -5.18; Ti 1.40 2.26 -5.15; O 0.48 1.46 5.79; Si -3.30 -0.48 -5.16; O -5.25 1.03 3.31; Si 1.40 -3.29 -5.19; Si -4.40 0.53 4.62; Si 3.77 0.88 -5.15; Si -5.67 -0.47 -3.02; Si -0.93 -1.47 6.33; O -1.84 -2.66 5.72; O -6.51 0.15 1.29; Ti 3.80 -1.86 -5.14; Si 5.22 0.41 4.51; O 4.65 -0.95 5.14; Si 1.34 2.67 6.40; O -4.92 -0.89 5.16; O -1.90 -0.33 6.93; Ti 0.23 0.22 -7.30; O -4.47 1.60 5.81; O 2.83 -0.25 6.97; Si 3.73 -1.44 6.39; O 6.67 0.14 3.85; Si -2.17 -1.17 -7.31; Si 0.29 -2.53 -7.30; Si -2.12 1.60 -7.28; O 0.01 -1.97 7.54; Si 2.59 -1.18 -7.31; Si 0.19 2.96 -7.30; Si 2.65 1.59 -7.28; Si 6.22 -0.48 -5.15; O -2.46 2.12 7.55; O 2.34 2.20 7.58; Si -1.88 0.74 8.15; Ti -4.51 0.21 -7.29; Si 2.88 0.81 8.19; O -0.37 0.93 8.69; Ti 5.00 0.22 -7.28; Si 0.23 -1.20 -9.40; Si 0.21 1.63 -9.42; O 2.01 0.31 9.44; Ti -2.16 0.23 -9.47; O -6.75 -0.34 7.00; O 4.40 0.96 8.70; O -2.75 0.25 9.41; Ti 2.60 0.23 -9.47; Si -2.15 -2.51 -9.42; Si 0.49 0.42 9.96; Si 2.61 -2.51 -9.43; O -5.12 0.91 8.69; Ti 0.24 -3.91 -9.47; Si -4.53 -1.20 -9.39; Si -6.64 0.77 8.17; O 0.04 -0.95 10.65; Si 4.99 -1.20 -9.39; Si -4.25 0.40 9.96; O 0.37 1.56 11.14; Si 5.25 0.43 9.97; O -2.36 3.19 10.65; Si -0.75 -0.47 -11.41; O -1.97 -2.56 11.15; O -4.73 -0.96 10.65; Si 1.36 1.05 -11.61; Si -1.00 -3.09 -11.60; O -4.36 1.55 11.13; Ti 1.45 -1.90 -11.83; O -7.50 0.32 9.45; Ti -0.95 2.24 -11.83; Si 4.01 -0.48 -11.42; Si -3.39 1.05 -11.62; Ti -3.31 -1.90 -11.82; Si -5.51 -0.47 -11.42"}, "run_times": ["relaxations with the learned potential PET-MAD, which propose the guest's sites, 4 runs (96 to 108 atoms): 152 to 611 s each on 16 vCPUs (AMD EPYC, Intel Xeon).", "r²SCAN relaxation, 27 runs (96 to 109 atoms): 93 to 1,121 s each on 8 vCPUs (AMD EPYC, Intel Xeon).", "r²SCAN single point, with a search for lower electronic states, in the DFT code, 10 runs (96 to 109 atoms): 337 to 1,185 s each on 8 vCPUs (AMD EPYC, Intel Xeon).", "PBEsol stresses of the perfect crystal, for its lattice, in the DFT code (6 atoms): 76 s on 16 vCPUs (AMD EPYC).", "PBEsol single point, with a search for lower electronic states, in the DFT code, 4 runs (96 to 109 atoms): 186 to 313 s each on 8 vCPUs (AMD EPYC, Intel Xeon).", "RPBE stresses of the perfect crystal, for its lattice, in the DFT code (6 atoms): 59 s on 16 vCPUs (AMD EPYC).", "RPBE single point, with a search for lower electronic states, in the DFT code, 4 runs (96 to 109 atoms): 172 to 292 s each on 8 vCPUs (AMD EPYC, Intel Xeon).", "r²SCAN single point, with a search for lower electronic states, in the DFT code (108 atoms): 41 s on one H200.", "r²SCAN single point, with a search for lower electronic states, in the DFT code, 2 runs (109 atoms): 448 to 2,297 s each on 16 vCPUs (AMD EPYC, Intel Xeon).", "PBEsol single point, with a search for lower electronic states, in the DFT code, in which at least one calculation stopped for want of memory (109 atoms): 546 s on 8 vCPUs (Intel Xeon).", "PBEsol single point, with a search for lower electronic states, in the DFT code (109 atoms): 364 s on 16 vCPUs (Intel Xeon).", "PBEsol single point, with a search for lower electronic states, in the DFT code (108 atoms): 22 s on one H200.", "RPBE single point, with a search for lower electronic states, in the DFT code, in which at least one calculation stopped for want of memory (109 atoms): 286 s on 8 vCPUs (AMD EPYC).", "RPBE single point, with a search for lower electronic states, in the DFT code (109 atoms): 177 s on 16 vCPUs (AMD EPYC).", "RPBE single point, with a search for lower electronic states, in the DFT code (108 atoms): 28 s on one H200.", "PBEsol single point, with a search for lower electronic states, in the DFT code (109 atoms): 36 s on one H100.", "RPBE single point, with a search for lower electronic states, in the DFT code (109 atoms): 37 s on one H100."]}